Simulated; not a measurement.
{"formula": "PuFe2GeC", "space_group": "Cmcm", "property": "electric field gradients and quadrupole couplings", "method": {"name": "r²SCAN", "program": "dft", "known_error": "In our tests on 74 crystals, none a known magnet or with a U, 83 quadrupole couplings lay typically 10% from the measured ones, but small ones can be far off, and in four salts with nearly degenerate d orbitals Fe's Mössbauer splittings were mostly 1.6 to 3 times too large."}, "notes": ["The gradients are for atoms at rest. Vzz is the tensor's principal value of largest size. A coupling is the size of eQVzz/h, for the isotope's tabulated quadrupole moment Q (Stone, IAEA, INDC(NDS)-0833, 2021).", "Spin–orbit coupling is left out, which can move the gradients at and beside Pu. In our tests it moved some heavy elements' by next to nothing, and Bi's in Bi₂Se₃ by over half.", "The gradients are those of the magnetic state, whose order, uneven filling of the orbitals or slight distortion can give a site a gradient or an asymmetry that the structure's symmetry forbids. Where it makes a site's atoms differ, the largest is given. An NQR line leaves out the hyperfine field of that order, which would split it.", "The remaining notes are on the crystal's structure and ground state.", "r²SCAN puts the magnetic metals Cr, Fe and Co too low in energy beside many of their compounds, so one that has been made can seem unstable, most of all where that element is among its competing phases.", "A partly filled 5f shell has several states in r²SCAN, and a calculation can end in one that is up to 0.1 eV per atom above the lowest, with another gap and another ranking of the magnetic orders. In our tests, r²SCAN's volumes for metals with moments on plutonium ran from 6% too small to 10% too large.", "The ground state's moments on plutonium are the spins alone, without the orbital moments that spin–orbit coupling brings. The real moments on plutonium, and their order, may be quite different, and in many such metals they vanish.", "DFT can miss strong correlation in the 5f bands of plutonium, so the real states at the Fermi level may be quite different.", "r²SCAN can give a metal moments that are too large, or that the real one lacks, and can choose the wrong order."], "caution": "Some of these results are doubtful; see the notes after them.", "values": {"sites": {"Pu": {"Vzz_1e21_V_per_m2": null}, "Fe": {"Vzz_1e21_V_per_m2": -4.34, "asymmetry": 0.64}, "Ge": {"Vzz_1e21_V_per_m2": -4.24, "asymmetry": 0.79, "Vzz_axis": "along c", "isotope": "73Ge", "quadrupole_coupling_size_MHz": 20.1, "highest_NQR_line_MHz": 3.18}, "C": {"Vzz_1e21_V_per_m2": -1.9, "asymmetry": 0.09}}}, "structure": {"cell": {"a": 3.631, "b": 10.919, "c": 7.257}, "sites": [["Pu", "4c", 0, 0.4603, 0.25], ["Fe", "8f", 0, 0.1662, 0.0528], ["Ge", "4c", 0, 0.7351, 0.25], ["C", "4a", 0, 0, 0]], "relaxed_in": "r²SCAN", "starting_structure": "a calculated one from the Alexandria database"}, "ground_state": {"method": "r²SCAN", "program": "dft", "energy_above_hull_meV_per_atom": 49, "magnetic_order": "antiferromagnetic"}, "notes_on_the_results": {"notes": ["In 10²¹ V/m², Vzz comes out as +35.6 (asymmetry 0.27) at Pu. That isn't given as a value, since the f shell may be partly filled, and this calculation can't be relied on for which of its orbitals are filled.", "By Löwdin's projections, Ge's p orbital along the axis of Vzz holds 1.12 electrons, and the two across it 1.02 each on average. These counts move charge from anions to cations, so they compare only between sites with like neighbours, and to about 0.03 electron. In our tests an imbalance of under 0.2 electron followed the gradient poorly.", "At Fe and C, a coarser mesh of k-points may change the gradient by up to a quarter, or by 0.04 × 10²¹ V/m² where it is small."]}, "run_times": {"this_property": ["r²SCAN single point with electric field gradients (20 atoms, 700 k-points, spin-polarised): 11 min on 32 vCPUs (Intel Xeon).", "r²SCAN single point with electric field gradients (20 atoms, 300 k-points, spin-polarised): 89 s on 16 vCPUs (AMD EPYC).", "r²SCAN single point (20 atoms, 300 k-points, spin-polarised): 96 s on 16 vCPUs (AMD EPYC).", "Together these used 6.4 vCPU-hours."]}}